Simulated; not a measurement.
{"formula": "In(TeO3)F", "space_group": "P2_1/c", "property": "electric field gradients and quadrupole couplings", "method": {"name": "r²SCAN+rVV10", "program": "dft", "known_error": "In our tests on 74 crystals, 83 quadrupole couplings of various elements lay typically 10% from the measured ones, and within 25% four times in five, though small ones can be far off."}, "notes": ["The gradients are for atoms at rest. Vzz is the tensor's principal value of largest size. A coupling is the size of eQVzz/h, for the isotope's tabulated quadrupole moment Q (Stone, IAEA, INDC(NDS)-0833, 2021). A site's number counts its element's sites in the structure's order.", "Spin–orbit coupling is left out, which can move the gradients at and beside In and Te. In our tests it moved some heavy elements' by next to nothing, and Bi's in Bi₂Se₃ by over half.", "The remaining notes are on the crystal's structure and ground state.", "The gap in r²SCAN+rVV10 is typically 20 to 30% too narrow, by our tests."], "caution": "Some of these results are doubtful; see the notes after them.", "values": {"sites": {"In": {"Vzz_1e21_V_per_m2": 4.74, "asymmetry": 0.82, "Vzz_axis": "at 67° to its shortest bond (to O)", "isotope": "115In", "quadrupole_coupling_size_MHz": 88.4, "highest_NQR_line_MHz": 13.9}, "Te": {"Vzz_1e21_V_per_m2": -50.1, "asymmetry": 0.2}, "O1": {"Vzz_1e21_V_per_m2": -10.3, "asymmetry": 0.95, "isotope": "17O", "quadrupole_coupling_size_MHz": 6.39, "highest_NQR_line_MHz": 1.71}, "O2": {"Vzz_1e21_V_per_m2": 8.13, "asymmetry": 0.95, "isotope": "17O", "quadrupole_coupling_size_MHz": 5.03, "highest_NQR_line_MHz": 1.34}, "O3": {"Vzz_1e21_V_per_m2": 9.55, "asymmetry": 0.84, "isotope": "17O", "quadrupole_coupling_size_MHz": 5.91, "highest_NQR_line_MHz": 1.61}, "F": {"Vzz_1e21_V_per_m2": -5.42, "asymmetry": 0.69}}}, "structure": {"cell": {"a": 8.135, "b": 5.359, "c": 7.87, "beta": 88.37}, "sites": [["In", "4e", 0.1379, 0.2276, 0.3238], ["Te", "4e", 0.2974, 0.706, 0.1359], ["O", "4e", 0.0988, 0.5994, 0.668], ["O", "4e", 0.161, 0.0766, 0.5695], ["O", "4e", 0.2707, 0.5656, 0.3576], ["F", "4e", 0.3777, 0.051, 0.2781]], "relaxed_in": "r²SCAN+rVV10", "starting_structure": "a measured one from the Crystallography Open Database"}, "ground_state": {"method": "r²SCAN+rVV10", "program": "dft", "energy_above_hull_meV_per_atom": 0, "magnetic_order": "none"}, "notes_on_the_results": {"notes": ["By Löwdin's projections, In's p orbital along the axis of Vzz holds 0.37 electrons, and the two across it 0.39 each on average. These counts move charge from anions to cations, so they compare only between sites with like neighbours, and to about 0.03 electron. In our tests an imbalance of under 0.2 electron followed the gradient poorly.", "Where the asymmetry is near 1, Vzz's sign and axis say little."]}, "run_times": {"this_property": ["r²SCAN+rVV10 single point with electric field gradients (24 atoms, 120 k-points): 12 s on 16 vCPUs (AMD EPYC).", "r²SCAN+rVV10 single point (24 atoms, 120 k-points): 20 s on 16 vCPUs (AMD EPYC).", "Together these used 8.5 vCPU-minutes."]}}